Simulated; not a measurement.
{"formula": "GeOSe", "space_group": "I2_12_12_1", "property": "refractive index and optical absorption", "method": {"name": "r²SCAN by independent particles, moved to HSE06's gap, without excitons, local fields, phonons or spin–orbit coupling", "program": "dft", "known_error": "In our tests on 54 crystals with direct gaps over 1.2 eV, it missed the refractive index measured below the gap by 3% on average, while Abbe numbers were about a quarter too high, and absorption near the edge was often only half the measured."}, "notes": ["The onsets share the error of HSE06's gap. In our tests on 150 semiconductors to which it gave 1 to 4 eV, HSE06 missed the measured gap by 0.3 eV on average, and was up to about 1 eV too narrow in ionic ones.", "The remaining notes are on the crystal's structure and ground state.", "The gap in r²SCAN is typically 20 to 30% too narrow, by our tests."], "caution": "Some of these results are doubtful; see the notes after them.", "structure": {"cell": {"a": 4.954, "b": 6.186, "c": 8.717}, "sites": [["Ge", "4c", 0, 0.25, 0.1164], ["O", "4b", 0.25, 0.3751, 0], ["Se", "4a", 0.2657, 0, 0.25]], "relaxed_in": "r²SCAN", "starting_structure": "a calculated one from the Alexandria database"}, "values": {"refractive_index_at_long_wavelengths": 2.14, "electronic_permittivity": 4.58, "refractive_index_at_589_nm": 2.24, "refractive_index_at_589_nm_by_polarisation": {"along a": 2.24, "along b": 2.38, "along c": 2.1}, "birefringence_at_long_wavelengths": 0.225, "birefringence_at_589_nm": 0.28, "abbe_number": null, "onset_of_direct_absorption_at_1_per_μm_eV": 3.38, "onset_above_band_gap_eV": 0.88, "onset_of_direct_absorption_at_10_per_μm_eV": 3.77, "direct_absorption_at_589_nm_per_μm": 0, "efficiency_of_an_ideal_solar_cell_0.5_μm_thick_by_direct_absorption_percent": 1.5}, "ground_state": {"method": "r²SCAN", "program": "dft", "energy_above_hull_meV_per_atom": 123, "magnetic_order": "none"}, "notes_on_the_results": {"notes": ["Every transition is moved up by 0.67 eV, which makes the least direct gap 3.17 eV, as in HSE06. The band gap in HSE06 is 2.51 eV, and without phonons nothing is absorbed between the two.", "The transition across r²SCAN's least direct gap, at Γ, is weak: its Kane energy 2|p|²/m is 0.45 eV, as a mean over polarisations (0.00 along a, 1.4 along b and 0.00 along c). The first transition at that point whose mean Kane energy is 1 eV or more lies 0.18 eV higher.", "Some polarisation reaches 1 per μm at 3.27 eV, and at 3.48 eV all of them do, a spread of 0.21 eV. By axis, it is first reached at 3.48 eV along a, 3.27 eV along b and 3.37 eV along c.", "Up to 10 eV, the mean ε₂, smoothed by 0.1 eV, has peaks of 3.0 at 3.9 eV, 5.4 at 5.2 eV, 5.3 at 6.5 eV and 5.7 at 8.9 eV.", "The mean index rises by 0.0857 from 656 to 486 nm, for an Abbe number of 14.5, which doesn't count, since with phonons the crystal would absorb some of that light across its indirect gap.", "Sunlight (AM1.5G) offers 6.1 mA/cm² above the band gap of 2.51 eV, of which a film 500 nm thick on a mirror, with no reflection at its front, absorbs 0.7 by direct transitions. With only the radiative loss of a perfect absorber with that gap, a film's efficiency would be 1.5%. With so indirect a gap a real film also absorbs with a phonon's help, as silicon does, and could be far more efficient.", "The remaining notes are on the crystal's structure and ground state.", "Another structure of this formula, one from Alexandria in space group P2_1/c, whose strongest bonds, judged by their lengths, form layers, lies 50 meV per atom below the crystal."]}, "run_times": {"this_property": ["HSE06 single point with band energies (6 atoms, 75 k-points, bands at 2 k-points): 6 s on 16 vCPUs (AMD EPYC).", "r²SCAN single point with independent-particle optics (6 atoms, 144 k-points, 72-point k-mesh for the optics, 62 bands, k·p interpolation between the k-points): 20 s on 4 vCPUs (Intel Xeon).", "r²SCAN single point with independent-particle optics (6 atoms, 144 k-points, 1 k-point for the optics, 11 empty bands): 9 s on 4 vCPUs (Intel Xeon).", "Together these used 3.5 vCPU-minutes."]}}